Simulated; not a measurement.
{"formula": "Ca2Mn2C2N", "space_group": "C2/m", "property": "orbital make-up of the electronic states", "method": {"name": "r²SCAN, with Löwdin's projections of the states", "program": "our DFT code", "known_error": "In our tests on 61 crystals, our DFT code and VASP agreed within 0.05 eV on a centre and 1 point on a share nine times in ten, but another choice of orbitals often changes a share by 10 to 60% of itself, and typically moves a centre by 0.1 eV, or by 0.3 for an early metal's d and 0.7 for a metal's p."}, "notes": ["Our DFT code projects the states on free atoms' orbitals, made orthogonal by Löwdin's method, and our own script averages over energy, so counts and shares are approximate.", "A shell's centre is the mean energy of the middle 80% of its filled states, over all its element's atoms, and its marks are the means around their 10% and 90% points. Its count includes its share of the bonds, so a formally empty shell has one too.", "What a shell has below the lowest energy that is counted, as in the 2s bands of N, O and F, is left out, so its count can be short.", "Energies are from the Fermi level, and states are counted down to −12 eV. A shell may have gaps between its marks, so its centre is a mean and needn't be a level. Weight in a distant band can pull a mark far out, and the centre too.", "Densities of states are of both spins, and are converged to about 5%, except beside narrow peaks and in dips. Those at the Fermi level are averaged over about 0.1 eV, so beside a steep edge they take in its tail.", "The rest of the states lies in shells that aren't named, such as most elements' outer s, or in no orbital, as between the atoms. Most metals' empty p shells aren't projected on, so their neighbours' counts and shares take in part of that weight.", "The empty d shell of Ca is projected on for the shares, and not for the counts.", "The d shell of Ca is wide enough to take in part of the neighbours' states, so its weight at the Fermi level can be too high.", "The remaining notes are on the crystal's structure and ground state.", "r²SCAN can give a metal moments that are too large, or that the real one lacks, and can choose the wrong order."], "values": {"filled_shells": {"Mn 3d": {"electrons_per_atom": 5.7, "centre_eV": -3.06, "lower_mark_eV": -5.7, "upper_mark_eV": -0.8}, "C 2p": {"electrons_per_atom": 3.6, "centre_eV": -3.7, "lower_mark_eV": -5.2, "upper_mark_eV": -1.8}, "N 2p": {"electrons_per_atom": 4.5, "centre_eV": -4.48, "lower_mark_eV": -5.7, "upper_mark_eV": -2.0}}, "states_at_the_fermi_level_per_eV_per_atom": 0.22, "mean_states_per_eV_per_atom_in_ranges_from_the_fermi_level": {"−1.5 to 0 eV": 0.44, "−0.3 to 0 eV": 0.2, "0 to 0.3 eV": 0.25, "0 to 1.5 eV": 0.53}, "shares_at_the_fermi_level_percent": {"Mn 3d": 57, "C 2p": 18, "Ca 3d": 15, "N 2p": 3, "the rest": 7}, "states_at_the_fermi_level_per_eV_per_atom_of_its_element": {"Ca 3d": 0.12, "Mn 3d": 0.45, "C 2p": 0.14, "N 2p": 0.047}}, "structure": {"cell": {"a": 10.396, "b": 3.359, "c": 6.237, "beta": 123.46}, "sites": [["Ca", "4i", 0.4338, 0, 0.6759], ["Mn", "4i", 0.1988, 0, 0.0822], ["C", "4i", 0.2024, 0, 0.7629], ["N", "2a", 0, 0, 0]], "relaxed_in": "r²SCAN", "starting_structure": "a calculated one from the Alexandria database"}, "ground_state": {"method": "r²SCAN", "program": "our DFT code", "energy_above_hull_meV_per_atom": 63, "magnetic_order": "antiferromagnetic"}, "notes_on_the_results": {"notes": ["Within 1.5 eV of the Fermi level the density of states, per eV and atom and averaged over about 0.1 eV, is highest (0.96) at the lower end of that range. Within 1.5 eV of the Fermi level it is lowest (0.19) at −0.15 eV."]}, "run_times": {"this_property": ["Our DFT code, r²SCAN single point with density of states, 2 runs (14 atoms, 11×11×11 k-mesh, 21×21×21 k-mesh for the density of states, spin-polarised): 6.6 to 8.3 min each on 16 vCPUs (AMD EPYC).", "Of these, the runs added for the analysis of the shells (methods run: r²SCAN) used 1.8 vCPU-hours.", "Of these, the runs added for the analysis of the Fermi level (methods run: r²SCAN) used 2.2 vCPU-hours.", "A calculation may also rest on runs that weren't added for it."]}}